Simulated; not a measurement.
{"formula": "MgMn2F6", "space_group": "R-3", "property": "band gap and magnetic moments under pressure", "method": {"name": "r²SCAN+U (U = 1.7 eV on Mn), from cells of slightly less and more volume with the shape and atoms relaxed, at 0 K", "program": "dft", "known_error": "In our tests of r²SCAN on nine mostly stiff crystals without moments, the gap's dE/d ln V was on average 1.0 eV from the measured one and its dE/dP 7 meV per GPa, though a soft crystal's error per GPa can be many times that, and those tests say nothing of a magnet's slopes."}, "notes": ["The remaining notes are on the crystal's structure and ground state.", "In our tests on five chlorides and bromides, the gap in r²SCAN with a U was up to 1.5 eV too narrow. We have tested no fluoride, whose gap may be several eV too narrow.", "r²SCAN+U can choose the wrong magnetic order, or give one to a crystal that really has none."], "caution": "Some of these results are doubtful; see the notes after them.", "values": {"gap_slope_with_pressure_meV_per_GPa": 4.3, "gap_slope_with_log_volume_eV": -0.08, "least_direct_gap_slope_with_log_volume_eV": 0.07, "log_moment_slope_with_log_volume": 0.0, "hydrostatic_bulk_modulus_GPa": 18.5}, "structure": {"cell": {"a": 5.583, "c": 15.04}, "sites": [["Mg", "3a", 0, 0, 0], ["Mn", "6c", 0, 0, 0.1958], ["F", "18f", 0.0416, 0.4226, 0.5813]], "relaxed_in": "r²SCAN+U (U = 1.7 eV on Mn)", "starting_structure": "a calculated one from the Alexandria database"}, "ground_state": {"method": "r²SCAN+U", "program": "dft", "energy_above_hull_meV_per_atom": 99, "band_gap_eV": 3.83, "magnetic_order": "ferromagnetic", "kind_of_order_is_decided_in_this_method": false}, "notes_on_the_results": {"notes": ["With 2% less and more volume (steps of 0.02 in ln V), and the shape and atoms relaxed, in the same magnetic order, the pressure changes by +0.37 and −0.37 GPa, which is a bulk modulus of 18.5 GPa. Each 1% of volume changes a by 0.33% and c by 0.35%.", "The r²SCAN+U gap changes by +4 meV when squeezed and by +1 meV when stretched, so dE/d ln V is −0.08 eV and dE/dP is 4.3 meV per GPa. The two sides differ, so that slope is rough.", "The least direct gap changes by 0 meV when squeezed and by +3 meV when stretched, so its dE/d ln V is 0.07 eV and its dE/dP is −3.6 meV per GPa. The two sides differ, so that slope is rough.", "The integral of the spin density's size, which is 1.11 μB per atom, changes by 0.00% when squeezed and by 0.00% when stretched, so d ln m/d ln V is 0.00. The net moment doesn't change.", "A slope of under 1 eV in the volume is within the method's error, so even its sign is unsure.", "The remaining notes are on the crystal's structure and ground state.", "Another structure of this formula, one built by analogy with a form of ZnMn₂F₆, in space group P4_2/mnm, lies 93 meV per atom below the crystal.", "The magnetic order is undecided, since the lowest states are too close to rank with confidence.", "The gap depends on the order: in r²SCAN+U and on the same k-points, another state, with opposed spins and no net moment, has a gap that is 0.31 eV wider."]}, "run_times": {"this_property": ["r²SCAN+U relaxation in a fixed cell, 5 runs (9 atoms, 7×7×7 k-mesh, spin-polarised): from 6 s (1 step) to 20 s (5 steps) on 16 vCPUs, summing to 55 s.", "r²SCAN+U single point with band energies, 3 runs (9 atoms, 7×7×7 k-mesh, spin-polarised): from 5 s to 8 s (both of those: bands at 55 k-points) on 16 vCPUs (AMD EPYC), summing to 19 s.", "Together these used 20 vCPU-minutes."]}}